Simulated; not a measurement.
{"title": "Further dissociation, on bare wurtzite ZnO(10-10): first MoO₂Cl₂ dissociates at its bond to Cl; and in this step the fragment gives Cl to the face", "sort": "further dissociation", "process": "Steps of this sort occur in chemical vapour and atomic layer deposition. These molecules and this surface are one of many combinations that were calculated for comparison, and need not be a working process.", "equation": "MoO₂Cl* → MoO₂* + Cl*", "notation": "A star marks what is bound to the surface.", "surface": "bare wurtzite ZnO(10-10), carrying the product of MoO₂Cl₂ → MoO₂Cl* + Cl*. Its Mo atom is bonded to two O of the face's own", "molecules": ["MoO₂Cl₂, dichlorodioxomolybdenum"], "series": [{"series": "on several surfaces: first MoO₂Cl₂ dissociates at its bond to Cl; and in this step the fragment gives Cl to the face", "what_changes": "the surface", "here": "bare wurtzite ZnO(10-10)"}, {"series": "on bare wurtzite ZnO(10-10): MoO₂Cl₂ loses one Cl after another, the first as it arrives from the gas", "what_changes": "the number of ligands already lost", "here": 1}], "method": {"slab": "The slab was cut from the bulk crystal, with 4 bilayers, of which the lowest 2 are held. Its back is bare and relaxed. The cell has r²SCAN+rVV10's own lattice constants. For this record DFT relaxed all but the 64 held atoms of the slab's 133 (MoZn₆₄O₆₆Cl₂), in a periodic cell of 12.90 by 10.39 Å at 90° (1.34 nm²) that is 25 Å high.", "dft": "Plane-wave PAW DFT in our DFT code, with a cutoff of 540 eV (around which the plane waves fade out), the Γ point alone, Gaussian smearing of 0.01 eV and a dipole correction. Structures were converged on r²SCAN+rVV10's own forces, to 0.03 eV/Å unless a doubt says otherwise, by our optimiser, in which a learned potential only chooses the next point. Each energy is then a single point with a search for lower electronic states, magnetic ones included. The values in HSE06-D3(BJ), rev-vdW-DF2, RPBE and ωB97M-V are such single points on r²SCAN+rVV10's structures, and not those methods' own minima or saddles. RPBE has no dispersion term, so can put a state that dispersion binds, as it does a large adsorbed molecule, far too high.", "search": "Paths were searched with the potential PET-MAD (PET-MAD-S 1.6, learned from r²SCAN without spin), with D3(BJ) added. From 4 choices of reacting atoms it relaxed 221 poses with the bonds half made, tried to climb from 14 of them to saddles, and drove the bonds from 20 other starts, and found 27 paths, repeats included. The choices were of these sorts: towards a Zn atom bonded to one Cl and three O, with the Mo brought to an O atom bonded to four Zn; towards a Zn atom bonded to three O, with the Mo brought to an O atom bonded to four Zn. A second learned potential made 132 further searches for saddles. 7 of the lowest paths were then tried in DFT. The record gives one that runs downhill from the gas if there is one, and otherwise the lowest, preferring those without side reactions. Each saddle has a negative curvature in DFT, and was followed down on both sides. A lower path, or another reaction altogether, may exist.", "zero_point_terms": "They are harmonic, from the vibrations of 15 atoms at and around the reacting bonds, with all the others held. Each is for r²SCAN+rVV10's own states, and needn't suit a method whose value is between others.", "warnings": "The optimiser's points go through the program's interface for dynamics, which can warn of a trajectory's energy whenever the search jumps to an unrelated structure. A real change of electronic state at a given structure shows against its single point, and is then listed as a doubt."}, "known_errors": ["This sort of step hasn't been checked against measurements. Where 17 of our saddles' energies from the gas were set against experiments, mostly for small molecules on silicon and metals, r²SCAN+rVV10 was off by 0.38 eV on average (70% of their mean size), and too low in 16. On the same structures the error was 0.30 eV (55%) in rev-vdW-DF2, 0.28 eV (51%) in RPBE.", "In 97 random steps of this kind, searched with one potential, a second search with twice the tries found a path more than 0.1 eV lower, or one with no barrier, in 16, where barriers averaged 0.9 eV. Three slower ones hadn't ended, and neither search can find a mechanism that wasn't among its routes.", "On our structures, mostly of non-metals, VASP's single points repeated 133 of r²SCAN+rVV10's barriers to 0.008 eV on average (1% of their mean size), and 159 reaction energies to 0.012 eV (1%). A finer k-mesh moved such values by under 0.01 eV on average (under 1%), and by 0.17 eV at most.", "Energies are electronic ones, extrapolated to no smearing, with no zero-point, thermal or entropy terms and no spin–orbit coupling. They hold for this slab and coverage, and the slab's size wasn't varied for this case."], "reacting_bonds": {"site_and_mechanism": "towards a Zn atom bonded to three O, with the Mo brought to an O atom bonded to four Zn (as the search began, since a pair that it drew together doesn't meet on the path)", "bonds_to_form": ["Cl132–Zn115"], "bonds_to_break": ["Mo129–Cl132"], "pairs_that_the_search_drew_together": ["Mo129–O105"]}, "outcome": "One saddle was found on the path.", "values": [{"quantity": "barrier", "definition": "The energy of the saddle less that of the surface before the step. The path itself starts 0.10 eV above the latter, and no barrier between those two was calculated.", "eV": {"r²SCAN+rVV10": 0.48, "HSE06-D3(BJ)": 0.31, "rev-vdW-DF2": 0.44, "RPBE": 0.14, "ωB97M-V": 0.47}, "agreement": "The slab's 4 methods with dispersion span 0.17 eV, or 35% of r²SCAN+rVV10's value.", "zero_point_term_to_add_eV": {"r²SCAN+rVV10": -0.01}}, {"quantity": "reverse barrier", "definition": "The energy of the saddle less that of the path's end.", "eV": {"r²SCAN+rVV10": 0.17, "HSE06-D3(BJ)": 0.21, "rev-vdW-DF2": 0.2, "RPBE": 0.32, "ωB97M-V": 0.15}, "agreement": "The slab's 4 methods with dispersion span 0.06 eV, or 35% of r²SCAN+rVV10's value.", "zero_point_term_to_add_eV": {"r²SCAN+rVV10": -0.01}}, {"quantity": "reaction energy", "definition": "The energy of the path's end less that of the surface before the step. It's negative where the step releases energy. The product is the minimum in which this path ends, and may not be the lowest.", "eV": {"r²SCAN+rVV10": 0.31, "HSE06-D3(BJ)": 0.1, "rev-vdW-DF2": 0.24, "RPBE": -0.18, "ωB97M-V": 0.33}, "agreement": "The slab's 4 methods with dispersion agree on the sign, and span 0.23 eV, or 74% of r²SCAN+rVV10's value. RPBE, without dispersion, has the opposite sign to r²SCAN+rVV10.", "zero_point_term_to_add_eV": {"r²SCAN+rVV10": -0.01}}, {"quantity": "reaction energy to the lowest product found", "definition": "The same equation's energy, to the lowest product of a separate search over sites and conformers, which a learned potential proposed and DFT relaxed. No path to that product was calculated. This case's series take this value. Its route or site, before it relaxed: towards a Zn atom bonded to one Cl and three O, with the Mo brought to an O atom bonded to four Zn. In it O111 is bonded to Zn104, Zn87, Zn119 and Zn117; Mo129 is bonded to O122, O130, O131, O128 and O126; Cl132 is bonded to Zn98, Zn100 and Zn114. The surface has also rebuilt (Zn117–O131 formed, and Zn98–O122, Zn100–O122 and Zn114–O122 parted), which the value includes.", "eV": {"r²SCAN+rVV10": -0.61, "HSE06-D3(BJ)": -0.65, "rev-vdW-DF2": -0.55, "RPBE": -0.57, "ωB97M-V": -0.59}, "agreement": "The slab's 4 methods with dispersion agree on the sign, and span 0.10 eV, or 16% of r²SCAN+rVV10's value. RPBE, without dispersion, has the same sign as r²SCAN+rVV10."}], "rate_constants": {"about": "log₁₀ of rates in s⁻¹ over one saddle at one site, by harmonic transition-state theory. Each takes its method's energies, and r²SCAN+rVV10's quantum vibrations of the atoms that the zero-point terms cover, with those under 50 cm⁻¹ raised to that. The spread is that of the methods with dispersion. It isn't the whole error, since tunnelling, other paths, anharmonic motion and the other atoms' entropy are left out. None is given where a barrier is too low for the theory, or from a molecule that the method binds by under 3kT. They haven't been checked against measurements, and aren't rates of growth or etching.", "tables": [{"of": "From the surface before the step over the saddle.", "rates": [{"celsius": 100, "log10_per_second": {"r²SCAN+rVV10": 6.8, "HSE06-D3(BJ)": 9.1, "rev-vdW-DF2": 7.4, "RPBE": 11.4, "ωB97M-V": 6.9}, "spread_in_decades": 2.3}, {"celsius": 200, "log10_per_second": {"r²SCAN+rVV10": 8.2, "HSE06-D3(BJ)": 10.0, "rev-vdW-DF2": 8.6, "RPBE": 11.8, "ωB97M-V": 8.2}, "spread_in_decades": 1.8}, {"celsius": 300, "log10_per_second": {"r²SCAN+rVV10": 9.1, "HSE06-D3(BJ)": 10.6, "rev-vdW-DF2": 9.5, "RPBE": 12.1, "ωB97M-V": 9.1}, "spread_in_decades": 1.5}, {"celsius": 400, "log10_per_second": {"r²SCAN+rVV10": 9.7, "HSE06-D3(BJ)": 11.0, "rev-vdW-DF2": 10.0, "RPBE": null, "ωB97M-V": 9.7}, "spread_in_decades": 1.3}]}, {"of": "Backwards from the path's end over the saddle.", "rates": [{"celsius": 100, "log10_per_second": {"r²SCAN+rVV10": 10.2, "HSE06-D3(BJ)": 9.6, "rev-vdW-DF2": 9.7, "RPBE": 8.1, "ωB97M-V": 10.4}, "spread_in_decades": 0.8}, {"celsius": 200, "log10_per_second": {"r²SCAN+rVV10": 10.6, "HSE06-D3(BJ)": 10.2, "rev-vdW-DF2": 10.3, "RPBE": 9.0, "ωB97M-V": 10.8}, "spread_in_decades": 0.6}, {"celsius": 300, "log10_per_second": {"r²SCAN+rVV10": 10.9, "HSE06-D3(BJ)": 10.6, "rev-vdW-DF2": 10.6, "RPBE": 9.6, "ωB97M-V": 11.1}, "spread_in_decades": 0.5}, {"celsius": 400, "log10_per_second": {"r²SCAN+rVV10": 11.1, "HSE06-D3(BJ)": 10.8, "rev-vdW-DF2": 10.9, "RPBE": 10.0, "ωB97M-V": 11.3}, "spread_in_decades": 0.5}]}]}, "states": {"about": "All of these are r²SCAN+rVV10's, unless a key names another method. An atom's number is its place in the cell, and a bonded neighbour is any atom within about 1.3 times the sum of the covalent radii, which at a saddle can be a mere contact. Energies count from the surface before the step, with any arriving gas far away. An imaginary wavenumber is from DFT's curvature along a direction that the optimiser's model gave, so its size is a lower limit. A slab's gap and edges are those of the whole thin slab at its k-points, surface states and underside included, so they aren't the material's own. The dipole is the whole cell's, and is positive where its positive end is on top.", "in_order": [{"state": "the surface before the step", "is": "a minimum", "energy_eV": 0.0, "lengths_Å": {"Cl132–Zn115": 4.04, "Mo129–Cl132": 2.46, "Mo129–O105": 2.89}, "bonded_neighbours_Å": {"O105": "Zn98 1.94, Zn81 2.00, Zn113 2.01, Zn119 2.04", "Zn115": "O123 1.85, O107 1.91, O109 1.93", "Mo129": "O131 1.66, O130 1.75, O128 1.96, O122 2.10, Cl132 2.46", "Cl132": "Zn113 2.35, Mo129 2.46"}, "bader_charges_e": {"O105": -1.3, "Zn115": 1.25, "Mo129": 2.63, "Cl132": -0.57}, "gap_eV": {"r²SCAN+rVV10": 1.29, "HSE06-D3(BJ)": 2.57}, "band_edges_from_the_vacuum_eV": {"r²SCAN+rVV10": {"highest_filled": -6.4, "lowest_empty": -5.11}, "HSE06-D3(BJ)": {"highest_filled": -7.24, "lowest_empty": -4.67}}, "dipole_e_Å": -0.37}, {"state": "the path's start", "is": "a minimum", "energy_eV": 0.1, "lengths_Å": {"Cl132–Zn115": 4.06, "Mo129–Cl132": 2.51, "Mo129–O105": 2.96}, "other_bonds_since_the_reactants": "Zn114–O121 formed, and Zn114–O122 parted"}, {"state": "the saddle", "is": "a saddle", "energy_eV": 0.48, "lengths_Å": {"Cl132–Zn115": 3.19, "Mo129–Cl132": 3.44, "Mo129–O105": 3.25}, "angles_deg": {"Mo129–Cl132–Zn115": 124}, "imaginary_wavenumber_per_cm": 74, "bonded_neighbours_Å": {"O105": "Zn98 1.89, Zn81 1.98, Zn119 2.03, Zn113 2.05", "Zn115": "O123 1.86, O107 1.93, O109 1.96", "Mo129": "O131 1.67, O130 1.75, O128 1.88, O122 1.89", "Cl132": "Zn113 2.22"}, "bader_charges_e": {"O105": -1.28, "Zn115": 1.27, "Mo129": 2.66, "Cl132": -0.65}, "gap_eV": {"r²SCAN+rVV10": 1.31, "HSE06-D3(BJ)": 2.6}, "dipole_e_Å": -0.67, "other_bonds_since_the_reactants": "Zn114–O121 formed, and Zn98–O128 and Zn114–O122 parted"}, {"state": "the path's end", "is": "a minimum", "energy_eV": 0.31, "lengths_Å": {"Cl132–Zn115": 2.37, "Mo129–Cl132": 4.42, "Mo129–O105": 3.42}, "bonded_neighbours_Å": {"O105": "Zn98 1.91, Zn81 1.98, Zn113 2.02, Zn119 2.04", "Zn115": "O123 1.89, O109 2.01, O107 2.05, Cl132 2.37", "Mo129": "O131 1.68, O130 1.76, O122 1.83, O128 1.87", "Cl132": "Zn113 2.33, Zn115 2.37"}, "bader_charges_e": {"O105": -1.28, "Zn115": 1.27, "Mo129": 2.66, "Cl132": -0.6}, "gap_eV": {"r²SCAN+rVV10": 1.31, "HSE06-D3(BJ)": 2.59}, "dipole_e_Å": -0.65, "other_bonds_since_the_reactants": "Zn114–O121 formed, and Zn98–O128, Zn100–O122 and Zn114–O122 parted"}]}, "structures": {"about": "Positions in Å of the reacting groups and the atoms that hold them, with the vacuum along +z. The slab is periodic in its plane, so two bonded atoms may be printed a cell apart. The minima and saddles are r²SCAN+rVV10's.", "the path's start": "Zn81 0.00 2.59 12.45; Zn98 0.07 0.06 14.04; O105 0.04 2.00 14.33; O107 3.15 1.99 14.39; O109 6.47 1.93 14.37; Zn113 1.59 2.87 15.27; Zn115 4.83 2.68 14.99; Zn119 -1.60 2.71 15.33; O122 1.30 -0.33 15.54; O123 4.86 4.51 15.31; O128 -1.36 -0.63 15.42; Mo129 -0.12 0.27 16.73; O130 -1.26 1.60 16.90; O131 -0.12 -0.55 18.18; Cl132 1.63 1.95 17.39", "the saddle": "Zn81 0.02 2.66 12.37; Zn98 0.32 0.29 13.96; O105 0.12 2.14 14.27; O107 3.16 1.97 14.31; O109 6.43 1.92 14.42; Zn113 1.67 2.87 15.39; Zn115 4.76 2.65 15.14; Zn119 -1.53 2.70 15.31; O122 1.26 -0.30 15.57; O123 4.85 4.50 15.31; O128 -1.56 -0.79 15.66; Mo129 -0.22 0.01 16.71; O130 -0.84 1.64 16.83; O131 -0.05 -0.57 18.27; Cl132 2.48 2.07 17.29", "the path's end": "Zn81 0.01 2.61 12.43; Zn98 0.38 0.23 14.16; O105 0.13 2.12 14.35; O107 3.15 1.97 14.22; O109 6.33 1.92 14.48; Zn113 1.72 2.83 15.36; Zn115 4.69 2.67 15.38; Zn119 -1.57 2.68 15.33; O122 0.98 -0.24 15.92; O123 4.84 4.54 15.26; O128 -1.80 -0.92 15.72; Mo129 -0.59 -0.08 16.86; O130 -1.11 1.60 16.90; O131 -0.51 -0.61 18.45; Cl132 3.14 2.29 17.13"}, "run_times": ["search for the lowest product with the learned potential PET-MAD and D3(BJ), 2 runs (133 atoms): 430 to 465 s each on 16 vCPUs (AMD EPYC).", "first guesses at the step's saddles with the learned potential PET-MAD and D3(BJ), 2 runs (133 atoms): 378 to 622 s each on 16 vCPUs (AMD EPYC, Intel Xeon).", "relaxations with a learned potential, and not DFT, 2 runs (133 atoms): 33 to 44 s each on one shared H100.", "checks of the proposed structures with the learned potential PET-MAD and D3(BJ), 3 runs (133 atoms): 20 to 116 s each on 8 vCPUs (AMD EPYC, Intel Xeon).", "r²SCAN+rVV10 relaxation in our DFT code, with the learned potential PET-MAD choosing the steps, 8 runs (128 to 133 atoms): 49 to 166 s each on 16 vCPUs (AMD EPYC, Intel Xeon).", "r²SCAN+rVV10 single point in our DFT code, with a search for lower electronic states, 11 runs (128 to 133 atoms): 47 to 387 s each on 16 vCPUs (AMD EPYC, Intel Xeon).", "r²SCAN+rVV10 relaxation of a molecule in our DFT code, with the learned potential PET-MAD choosing the steps (5 atoms): 17 s on 8 vCPUs (AMD EPYC).", "r²SCAN+rVV10 single point of a molecule in our DFT code, with a search for lower electronic states (5 atoms): 25 s on 8 vCPUs (AMD EPYC).", "search for the step's paths with the learned potential PET-MAD and D3(BJ) (133 atoms): 2,981 s on 16 vCPUs (AMD EPYC).", "searches for saddles and their ends with a learned potential, and not DFT, 3 runs (133 atoms): 9 to 108 s each on one shared H100.", "turning groups about their bonds, with no energies: 2 s on 4 vCPUs (Intel Xeon).", "r²SCAN+rVV10 search for saddles and their ends in our DFT code, with the learned potential PET-MAD choosing the steps (133 atoms): 1,540 s on 16 vCPUs (AMD EPYC 9755).", "rev-vdW-DF2 single point in our DFT code, with a search for lower electronic states, 2 runs (133 atoms): 73 to 93 s each on 16 vCPUs (Intel Xeon).", "RPBE single point in our DFT code, with a search for lower electronic states, 2 runs (133 atoms): 33 to 73 s each on 16 vCPUs (AMD EPYC).", "HSE06-D3(BJ) single point in our DFT code, with a search for lower electronic states, 2 runs (133 atoms): 301 to 317 s each on 16 vCPUs (AMD EPYC).", "ωB97M-V single point in our DFT code, with a search for lower electronic states, 2 runs (133 atoms): 2,508 to 2,899 s each on 16 vCPUs (Intel Xeon).", "rev-vdW-DF2 single points on 2 structures in our DFT code, with a search for lower electronic states (133 atoms): 95 s on 16 vCPUs (AMD EPYC).", "RPBE single points on 2 structures in our DFT code, with a search for lower electronic states (133 atoms): 101 s on 16 vCPUs (Intel Xeon).", "HSE06-D3(BJ) single points on 2 structures in our DFT code, with a search for lower electronic states (133 atoms): 1,216 s on 16 vCPUs (Intel Xeon).", "ωB97M-V single points on 2 structures in our DFT code, with a search for lower electronic states (133 atoms): 1,925 s on 16 vCPUs (AMD EPYC).", "r²SCAN+rVV10 force constants by finite differences in our DFT code, 3 runs (133 atoms): 689 to 1,112 s each on 16 vCPUs (AMD EPYC, Intel Xeon)."]}